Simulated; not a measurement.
{"material": "amorphous SiO₂/largely crystalline HfO₂ with an oxide layer of 50% Po and 50% Th", "family": "dipole layers between amorphous silica and largely crystalline hafnia", "design": {"dopant": "Th", "codopant": "Po", "share": 50}, "added_cations_1e14_per_cm2": {"Po": 3.63, "Th": 3.63}, "method": "Learned potentials made this structure. NEP89 quenched the two films, and PET-MAD relaxed them, and then, with every mass set to 25 u, melted the middle of the stack at 5000 K, held it at 3200 K for 4.5 ps, cooled it to 1400 K in 9 ps and then to 100 K, and relaxed it. r²SCAN at 500 eV (PAW, Γ point, dipole correction) then relaxed it for up to 12 steps, towards 0.12 eV/Å. Atoms tagged 0 stayed where the potentials put them, and those tagged 2 moved as one body. The undoped stacks' and crystalline oxides' values were calculated beforehand in the DFT code, with the same PAW files. A threshold shift is the vacuum step of a blank, which is the same stack with a layer of HfO₂, less this stack's.", "check_against_measurements": "This method missed its check: for six elements, differences between mean shifts were 0.32 V off, where 0.25 was allowed and predicting no change gives 0.44. That supports a large change's direction, and not its size. The other quantities are unchecked. No measured shift was compared for Po. No measured shift was compared for Th.", "limits": "There is no silicon channel, gate metal or fixed charge, and the layer was put at the interface by hand. The potentials have no explicit long-range electrostatics. PET-MAD's energies favour large dipoles more than r²SCAN's do, so it probably exaggerates differences between layers. The slab's free faces can set its gap. The melt's height is fixed by an assumed volume for each oxide, which the added thickness mostly repeats.", "note": "This is one small glass. Its step scatters from glass to glass by 0.6 to 1.2 V, depending on the layer, so only the mean of many is a prediction. A state's shares are as the DFT code divides it among the atoms, and another division would give other shares.", "zero_of_the_shifts": "The blank only adds HfO₂ to HfO₂, which should shift nothing, yet its vacuum step lies 0.26 ± 0.05 V from that of the stack with no layer, for an unknown cause. So the zero of these shifts is unsure by about that much, and those from the blank were mostly more negative than the measured ones.", "threshold_shift_of_all_cells_V": {"mean": -0.834, "standard_error": 0.07, "cells": 127, "mean_from_the_stack_with_no_layer": -0.569}, "r2SCAN": {"vacuum_step_hafnia_less_silica_eV": -0.244, "slab_gap_eV": 3.099, "highest_filled_state_shares": {"O": 0.95, "Si": 0.0, "Hf": 0.05, "Po": 0.0, "Th": 0.0}, "lowest_empty_state_shares": {"O": 0.5, "Si": 0.03, "Hf": 0.0, "Po": 0.45, "Th": 0.02}, "threshold_shift_V": -0.504, "largest_force_left_eV_per_angstrom": 0.22, "dopants": {"Po": {"effective_coordination_number": 3.73, "oxygen_bond_angstrom": 2.068, "share_of_its_oxygens_on_Si": 0.67, "share_of_its_oxygens_on_Hf": 0.2}, "Th": {"effective_coordination_number": 5.79, "oxygen_bond_angstrom": 2.328, "share_of_its_oxygens_on_Si": 0.25, "share_of_its_oxygens_on_Hf": 0.8}}, "Si_O_Si_bridges": 39, "oxygens_on_one_Si": 18, "O_O_bonds": 0}, "structure_from_the_learned_potentials": {"cell_angstrom": [10.5, 10.5, 30.0], "elements": "O Si Si O Si Si O O O O O O O O Si Si O Si O O Si O Si O O O O O O O O O Si Si Si Si O Si O O O O O O O O O Si Si Si O O Si O Si Si Si O O Si O Si O O O O O O O O Si O O O O Hf O Hf Hf O O Hf O O Hf O O O O O O O O O Hf O O O O Hf Hf O Hf Hf Hf O O Hf O Hf O O Hf Hf Hf O Hf O Hf Hf O Hf O O O O O O O O O O O O Hf O O Hf O O Hf Hf O O O O Po Th O O O Th O O O O O O Po O O O O O Po Th Po Th", "tags": "001111010100100111101010100001111000001110011111100001000101111000001001212112212111211222221112121212211222212222211212111111122121111222211212111111111111111111111111", "positions_angstrom": [[3.792, 8.636, 7.856], [7.759, 6.128, 6.122], [9.774, 1.258, 9.684], [3.842, 8.999, 15.78], [0.032, 8.773, 9.152], [2.193, 9.531, 11.238], [2.529, 9.743, 5.926], [4.067, 5.1, 10.028], [0.84, 8.974, 7.73], [9.673, 7.365, 9.242], [9.82, 1.981, 8.258], [0.315, 0.647, 6.238], [1.138, 8.684, 10.332], [5.934, 2.507, 5.832], [5.158, 8.145, 8.597], [9.039, 0.698, 14.38], [8.386, 10.002, 18.095], [3.16, 1.274, 9.265], [8.976, 1.66, 15.659], [5.305, 6.587, 8.214], [0.814, 1.258, 12.31], [7.894, 6.068, 7.734], [7.536, 5.489, 16.536], [7.062, 10.428, 5.786], [6.44, 3.096, 9.833], [6.581, 5.103, 5.674], [7.075, 1.338, 7.984], [5.059, 8.904, 5.549], [7.426, 7.683, 5.714], [5.189, 8.222, 10.208], [3.188, 8.475, 11.928], [6.272, 0.521, 10.464], [7.838, 3.521, 10.559], [0.003, 4.905, 6.261], [1.467, 10.311, 7.011], [2.9, 5.617, 6.056], [6.392, 8.9, 7.854], [5.436, 4.038, 6.14], [1.847, 4.806, 11.323], [4.788, 4.341, 14.654], [8.643, 2.078, 10.506], [0.161, 3.307, 6.108], [8.515, 2.015, 5.935], [0.065, 2.87, 18.155], [1.398, 10.242, 12.456], [0.527, 1.408, 10.699], [2.906, 2.729, 9.959], [7.169, 9.275, 17.325], [6.103, 1.577, 9.259], [7.073, 1.446, 6.366], [10.377, 5.223, 7.86], [4.625, 1.343, 8.564], [3.629, 8.592, 6.22], [8.704, 4.782, 9.851], [6.535, 8.962, 6.215], [9.963, 1.967, 6.638], [4.356, 5.309, 8.479], [4.169, 3.731, 12.182], [9.2, 5.596, 5.54], [3.221, 4.02, 10.901], [3.058, 0.094, 10.38], [4.756, 8.142, 11.783], [9.587, 10.113, 9.459], [1.372, 5.433, 5.588], [4.016, 4.548, 5.468], [2.956, 5.472, 7.681], [5.168, 4.098, 7.755], [2.117, 0.875, 8.085], [10.003, 1.38, 13.241], [3.246, 7.139, 5.648], [9.157, 5.873, 8.713], [3.532, 6.359, 16.715], [4.299, 7.434, 24.532], [4.313, 3.862, 20.967], [0.802, 10.248, 24.487], [6.117, 9.763, 20.37], [7.816, 3.756, 20.868], [0.801, 3.629, 22.997], [4.302, 8.88, 23.01], [4.377, 5.879, 19.436], [6.053, 5.044, 22.515], [2.601, 4.842, 20.267], [4.349, 9.016, 20.895], [3.166, 8.654, 18.604], [4.3, 3.628, 22.999], [8.812, 6.395, 16.944], [7.378, 8.39, 15.989], [6.053, 10.293, 22.525], [0.8, 4.994, 24.472], [7.799, 10.248, 24.486], [7.803, 4.995, 24.472], [2.551, 5.042, 22.516], [7.062, 6.442, 20.304], [1.567, 6.262, 19.413], [2.479, 9.694, 20.192], [7.798, 2.19, 24.528], [5.38, 2.274, 16.5], [7.798, 7.435, 24.53], [6.307, 0.01, 16.709], [6.05, 6.29, 24.102], [9.656, 3.308, 20.001], [4.299, 2.188, 24.53], [0.801, 8.882, 23.012], [0.145, 6.617, 18.019], [6.032, 4.709, 20.321], [2.552, 2.514, 22.714], [9.551, 7.767, 22.72], [7.801, 8.881, 23.011], [9.55, 10.294, 22.53], [4.519, 7.358, 18.134], [6.05, 7.767, 22.719], [2.55, 10.295, 22.527], [9.55, 6.289, 24.102], [9.549, 1.047, 24.111], [2.55, 6.29, 24.102], [10.351, 4.385, 13.748], [8.898, 6.694, 20.661], [0.801, 2.19, 24.526], [1.897, 1.772, 18.543], [6.05, 1.043, 24.109], [0.844, 0.058, 18.958], [9.642, 9.977, 19.842], [0.719, 9.042, 20.962], [6.141, 0.88, 19.421], [0.942, 3.596, 20.835], [6.184, 8.595, 18.472], [9.001, 1.412, 19.832], [9.55, 2.515, 22.716], [4.305, 10.246, 24.484], [2.326, 3.36, 15.518], [4.302, 4.994, 24.472], [1.07, 6.929, 13.466], [0.861, 5.49, 16.486], [9.676, 9.743, 14.728], [3.383, 2.866, 13.914], [9.552, 5.042, 22.514], [6.049, 2.515, 22.716], [7.8, 3.629, 22.997], [2.551, 7.768, 22.72], [9.539, 5.281, 19.418], [4.402, 0.414, 16.012], [2.551, 1.045, 24.11], [8.103, 8.029, 12.968], [0.801, 7.434, 24.531], [0.675, 8.112, 16.765], [2.757, 3.658, 18.641], [6.094, 5.129, 13.251], [2.212, 7.612, 15.41], [7.45, 5.787, 14.847], [4.119, 1.127, 14.23], [5.628, 9.287, 12.547], [4.362, 4.132, 17.063], [2.879, 1.111, 17.03], [7.57, 0.503, 13.628], [7.673, 4.004, 12.074], [6.094, 5.87, 17.16], [8.053, 3.953, 16.714], [6.045, 3.622, 18.662], [0.211, 5.609, 12.242], [4.893, 6.737, 12.556], [3.007, 1.048, 19.977], [1.857, 2.362, 12.759], [7.927, 9.009, 20.902], [9.585, 7.905, 19.279], [7.426, 9.906, 11.908], [0.006, 3.61, 15.861], [8.936, 7.802, 14.815], [7.282, 1.9, 17.756]]}, "structure_after_r2SCAN": {"cell_angstrom": [10.5, 10.5, 30.0], "elements": "O Si Si O Si Si O O O O O O O O Si Si O Si O O Si O Si O O O O O O O O O Si Si Si Si O Si O O O O O O O O O Si Si Si O O Si O Si Si Si O O Si O Si O O O O O O O O Si O O O O Hf O Hf Hf O O Hf O O Hf O O O O O O O O O Hf O O O O Hf Hf O Hf Hf Hf O O Hf O Hf O O Hf Hf Hf O Hf O Hf Hf O Hf O O O O O O O O O O O O Hf O O Hf O O Hf Hf O O O O Po Th O O O Th O O O O O O Po O O O O O Po Th Po Th", "tags": "001111010100100111101010100001111000001110011111100001000101111000001001212112212111211222221112121212211222212222211212111111122121111222211212111111111111111111111111", "positions_angstrom": [[3.792, 8.636, 7.856], [7.759, 6.128, 6.122], [9.765, 1.24, 9.671], [4.122, 8.738, 15.865], [0.042, 8.769, 9.151], [2.195, 9.559, 11.232], [2.529, 9.743, 5.926], [4.073, 5.111, 10.022], [0.84, 8.974, 7.73], [9.68, 7.361, 9.245], [9.82, 1.981, 8.258], [0.315, 0.647, 6.238], [1.152, 8.692, 10.326], [5.934, 2.507, 5.832], [5.158, 8.145, 8.597], [9.072, 0.647, 14.238], [8.405, 9.906, 17.801], [3.16, 1.293, 9.252], [8.93, 1.548, 15.544], [5.305, 6.587, 8.214], [0.853, 1.301, 12.264], [7.894, 6.068, 7.734], [7.522, 5.438, 16.17], [7.062, 10.428, 5.786], [6.45, 3.09, 9.806], [6.581, 5.103, 5.674], [7.075, 1.338, 7.984], [5.059, 8.904, 5.549], [7.426, 7.683, 5.714], [5.17, 8.221, 10.207], [3.191, 8.532, 11.956], [6.271, 0.512, 10.454], [7.846, 3.488, 10.538], [0.003, 4.905, 6.261], [1.467, 10.311, 7.011], [2.9, 5.617, 6.056], [6.392, 8.9, 7.854], [5.436, 4.038, 6.14], [1.824, 4.838, 11.245], [5.029, 4.057, 14.467], [8.643, 2.052, 10.495], [0.161, 3.307, 6.108], [8.515, 2.015, 5.935], [0.051, 2.796, 17.819], [1.38, 10.268, 12.432], [0.528, 1.393, 10.66], [2.859, 2.763, 9.866], [7.186, 9.224, 17.012], [6.101, 1.558, 9.265], [7.073, 1.446, 6.366], [10.377, 5.223, 7.86], [4.625, 1.343, 8.564], [3.629, 8.592, 6.22], [8.703, 4.777, 9.844], [6.535, 8.962, 6.215], [9.963, 1.967, 6.638], [4.356, 5.309, 8.479], [4.166, 3.679, 12.075], [9.2, 5.596, 5.54], [3.178, 4.023, 10.851], [3.06, 0.124, 10.378], [4.748, 8.135, 11.798], [9.583, 10.097, 9.44], [1.372, 5.433, 5.588], [4.016, 4.548, 5.468], [2.956, 5.472, 7.681], [5.168, 4.098, 7.755], [2.117, 0.875, 8.085], [10.101, 1.496, 13.263], [3.246, 7.139, 5.648], [9.157, 5.873, 8.713], [3.433, 6.25, 16.334], [4.282, 7.355, 24.176], [4.313, 3.811, 20.605], [0.785, 10.169, 24.131], [6.092, 9.664, 20.046], [7.801, 3.712, 20.51], [0.784, 3.549, 22.641], [4.285, 8.801, 22.654], [4.351, 5.764, 18.939], [6.036, 4.964, 22.16], [2.596, 4.735, 19.913], [4.324, 8.916, 20.537], [3.03, 8.472, 18.298], [4.284, 3.548, 22.643], [8.771, 6.377, 16.608], [7.436, 8.39, 15.649], [6.036, 10.214, 22.17], [0.783, 4.915, 24.116], [7.782, 10.168, 24.131], [7.786, 4.916, 24.116], [2.534, 4.963, 22.16], [7.044, 6.412, 19.952], [1.529, 6.146, 19.075], [2.455, 9.588, 19.866], [7.782, 2.111, 24.172], [5.166, 2.107, 16.365], [7.782, 7.356, 24.175], [6.366, -0.024, 16.397], [6.033, 6.211, 23.746], [9.657, 3.251, 19.671], [4.282, 2.109, 24.174], [0.784, 8.803, 22.656], [0.117, 6.51, 17.715], [6.025, 4.684, 19.974], [2.535, 2.434, 22.359], [9.534, 7.688, 22.365], [7.784, 8.802, 22.655], [9.533, 10.215, 22.175], [4.492, 7.38, 17.664], [6.033, 7.688, 22.363], [2.533, 10.215, 22.172], [9.533, 6.21, 23.746], [9.532, 0.967, 23.755], [2.534, 6.21, 23.746], [10.319, 4.437, 13.486], [8.876, 6.64, 20.326], [0.784, 2.111, 24.171], [1.886, 1.611, 18.14], [6.033, 0.964, 23.753], [0.799, 0.002, 18.684], [9.607, 9.918, 19.568], [0.686, 8.936, 20.62], [6.134, 0.782, 19.12], [0.927, 3.528, 20.498], [6.167, 8.542, 18.128], [8.962, 1.367, 19.483], [9.533, 2.436, 22.361], [4.288, 10.167, 24.128], [2.418, 3.291, 15.286], [4.285, 4.914, 24.117], [1.015, 7.003, 13.296], [0.787, 5.391, 16.169], [9.762, 9.708, 14.48], [3.527, 2.69, 13.783], [9.535, 4.963, 22.159], [6.032, 2.435, 22.36], [7.782, 3.55, 22.642], [2.534, 7.689, 22.364], [9.505, 5.216, 19.053], [4.386, 0.283, 15.832], [2.534, 0.966, 23.754], [8.294, 7.998, 12.72], [0.784, 7.355, 24.175], [0.518, 8.008, 16.303], [2.714, 3.513, 18.317], [6.099, 5.062, 13.047], [2.269, 7.622, 15.138], [7.454, 5.735, 14.498], [4.083, 0.846, 14.006], [5.689, 9.233, 12.54], [4.341, 4.131, 16.833], [2.615, 0.77, 16.56], [7.669, 0.483, 13.39], [7.669, 3.954, 12.049], [6.076, 5.859, 16.755], [8.06, 3.913, 16.35], [6.1, 3.61, 18.312], [0.196, 5.686, 12.06], [4.842, 6.741, 12.566], [3.087, 0.894, 19.485], [1.945, 2.382, 12.612], [7.915, 8.914, 20.554], [9.599, 7.831, 18.943], [7.458, 9.759, 11.802], [0.018, 3.491, 15.571], [9.084, 7.769, 14.677], [7.277, 1.838, 17.5]]}, "run_times": ["melt and quench of 2 cells with the learned potential PET-MAD, 64 runs (168 atoms): 4,283 to 6,099 s each on 4 vCPUs (AMD EPYC).", "r²SCAN relaxation, 128 runs (168 atoms): 510 to 3,477 s each on 16 vCPUs (AMD EPYC, Intel Xeon).", "HSE06 single point, 4 runs (168 atoms): 760 to 1,526 s each on 16 vCPUs (AMD EPYC, Intel Xeon)."]}